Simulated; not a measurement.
{"formula": "K3Ac2NpS6", "space_group": "C2/m", "property": "refractive index and optical absorption", "method": {"name": "r²SCAN+rVV10 by independent particles, moved to HSE06's gap, without excitons, local fields, phonons or spin–orbit coupling", "program": "dft", "known_error": "We have no test on magnets, and in our tests on 54 other crystals with direct gaps over 1.2 eV, it missed the refractive index measured below the gap by 3% on average."}, "notes": ["In a magnet one shift for all transitions is crude, and those within an ion's own shell, which colour many such crystals, are missing. With Np, spin–orbit coupling could lower the edge by anything from almost nothing to about 1.2 eV, and no value from this spectrum is corrected for that. If p, d or f levels of Np form a band edge, spin–orbit coupling mixes them, which can brighten a weak or forbidden transition, though not one that parity forbids, and can shrink the spread between polarisations. r²SCAN+rVV10 misplaces the f levels of Np, so the transitions from or to them are unreliable.", "Spin–orbit coupling, which is left out, splits a partly filled f shell, and may change the gap and this spectrum markedly.", "The onsets share the error of HSE06's gap. We have no test on such magnets, and in our tests on four magnetic dioxides of actinides HSE06 missed the measured gap by 0.3 eV on average.", "The remaining notes are on the crystal's structure and ground state.", "A partly filled 5f shell has several states in r²SCAN, and a calculation can end in one that is up to 0.1 eV per atom above the lowest, with another gap and another ranking of the magnetic orders.", "The ground state's moments on neptunium are the spins alone, without the orbital moments that spin–orbit coupling brings. The real moments on neptunium, and their order, may be quite different, or they may vanish.", "r²SCAN puts the filled 5f levels of neptunium too high and the empty ones too low, so the real gap may be much wider than r²SCAN's.", "With spin–orbit coupling a gap in r²SCAN+rVV10 is usually too narrow, so it needn't be nearer the real one than the gap without.", "r²SCAN+rVV10 can choose the wrong magnetic order, or give one to a crystal that really has none."], "values": {"refractive_index_at_long_wavelengths": 2.13, "electronic_permittivity": 4.55, "refractive_index_at_589_nm": 2.28, "refractive_index_at_589_nm_by_polarisation": {"perpendicular to the ab plane": 2.1, "at 21° from a": 2.37, "at 21° from b": 2.37}, "birefringence_at_long_wavelengths": 0.164, "birefringence_at_589_nm": 0.276, "abbe_number": null, "onset_of_direct_absorption_at_1_per_μm_eV": 2.37, "onset_above_band_gap_eV": 0.06, "onset_of_direct_absorption_at_10_per_μm_eV": 4.32, "direct_absorption_at_589_nm_per_μm": 0, "efficiency_of_an_ideal_solar_cell_0.5_μm_thick_by_direct_absorption_percent": 14.7}, "structure": {"cell": {"a": 7.495, "b": 12.983, "c": 7.69, "beta": 108.99}, "sites": [["K", "2a", 0, 0, 0], ["K", "4g", 0, 0.333, 0], ["Ac", "4h", 0, 0.1666, 0.5], ["Np", "2d", 0, 0.5, 0.5], ["S", "4i", 0.2512, 0, 0.7138], ["S", "8j", 0.2318, 0.3398, 0.7149]], "relaxed_in": "r²SCAN+rVV10", "starting_structure": "a calculated one from the Alexandria database"}, "ground_state": {"method": "r²SCAN+rVV10", "program": "dft", "energy_above_hull_meV_per_atom": 6, "magnetic_order": "antiferromagnetic"}, "notes_on_the_results": {"notes": ["Every transition is moved up by 0.88 eV, which makes the least direct gap 2.32 eV, as in HSE06. That is also its band gap, to within 0.02 eV.", "The transition across r²SCAN+rVV10's least direct gap is weak: its Kane energy 2|p|²/m is 0.16 eV, as a mean over polarisations. The first transition at that point whose mean Kane energy is 1 eV or more lies 1.95 eV higher.", "Some polarisation reaches 1 per μm at 2.34 eV, and at 2.75 eV all of them do, a spread of 0.40 eV. The first polarisation lies at 35° from a and the last perpendicular to the ab plane, 90° apart.", "Up to 9 eV, the mean ε₂, smoothed by 0.1 eV, has peaks of 1.3 at 2.9 eV, 4.3 at 5.8 eV and 6.4 at 7.8 eV.", "The mean index rises by 0.1854 from 656 to 486 nm, for an Abbe number of 6.9, which doesn't count, since the crystal absorbs at or near those wavelengths.", "Sunlight (AM1.5G) offers 8.8 mA/cm² above the band gap of 2.31 eV, of which a film 500 nm thick on a mirror, with no reflection at its front, absorbs 8.0. With only the radiative loss of a perfect absorber with that gap, a film's efficiency would be 14.7%.", "The remaining notes are on the crystal's structure and ground state.", "The spins lie 7.5 Å or more apart and hardly couple, so they would be paramagnetic at all but the lowest temperatures."]}, "run_times": {"this_property": ["HSE06 single point with band energies, 2 runs (24 atoms, 8 k-points, bands at 2 k-points, spin-polarised): 8.0 to 74 min each on 32 vCPUs (Intel Xeon).", "PBEsol+U single point, 2 runs (24 atoms, 4 k-points, spin-polarised): 29 to 97 s each on 4 vCPUs (Intel Xeon).", "PBEsol+U single point (24 atoms, 4 k-points, spin-polarised): 2.5 min on 16 vCPUs (Intel Xeon).", "PBEsol+U search for the lowest filling of the orbitals (24 atoms, 4 k-points, spin-polarised, light settings): 73 s on 4 vCPUs (Intel Xeon).", "r²SCAN+rVV10 single point with independent-particle optics, with its SCF unconverged, 4 runs (24 atoms, 72 k-points, spin-polarised): from 8.3 min to 24 min (both of those: 196 empty bands) on 16 vCPUs, summing to 53 min.", "r²SCAN+rVV10 single point with independent-particle optics, 2 runs (24 atoms, 72 k-points, spin-polarised): 28 min (1 k-point for the optics, 110 empty bands) and 94 min (196 empty bands, k·p interpolation between the k-points) on 32 vCPUs (Intel Xeon).", "Together these used 124 vCPU-hours."]}}